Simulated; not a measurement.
{"formula": "C8H24N4O20P4", "space_group": "P-1", "property": "electric field gradients and quadrupole couplings", "method": {"name": "r²SCAN+rVV10", "program": "dft", "known_error": "In our tests on 74 crystals, 83 quadrupole couplings of various elements lay typically 10% from the measured ones, and within 25% four times in five, though small ones can be far off."}, "notes": ["The gradients are for atoms at rest. Vzz is the tensor's principal value of largest size. A coupling is the size of eQVzz/h, for the isotope's tabulated quadrupole moment Q (Stone, IAEA, INDC(NDS)-0833, 2021). A site's number counts its element's sites in the structure's order.", "Our tests had no ²H, and no ¹⁴N in a molecule. Where water or a CH₃, NH₃ or NH₄ group turns, a measured coupling is an average, and can be far smaller.", "The remaining notes are on the crystal's structure and ground state.", "In a crystal of molecules, the gap in r²SCAN+rVV10 was typically 35 to 45% narrower than by G₀W₀ in our tests."], "structure": {"cell": {"a": 7.887, "b": 8.287, "c": 9.65, "alpha": 111.17, "beta": 106.23, "gamma": 98.68}, "sites": [["C", "2i", 0.1517, 0.3213, 0.0024], ["C", "2i", 0.2134, 0.2185, 0.8707], ["C", "2i", 0.305, 0.9974, 0.2304], ["C", "2i", 0.323, 0.1838, 0.3482], ["H", "2i", 0.0209, 0.3446, 0.9513], ["H", "2i", 0.1315, 0.0042, 0.6781], ["H", "2i", 0.1291, 0.2411, 0.0669], ["H", "2i", 0.1905, 0.213, 0.3192], ["H", "2i", 0.24, 0.8545, 0.0073], ["H", "2i", 0.2609, 0.554, 0.213], ["H", "2i", 0.2999, 0.0878, 0.5178], ["H", "2i", 0.2972, 0.5787, 0.0557], ["H", "2i", 0.3743, 0.3169, 0.5894], ["H", "2i", 0.4195, 0.4744, 0.1495], ["H", "2i", 0.4242, 0.2849, 0.3429], ["H", "2i", 0.5137, 0.1912, 0.5501], ["P", "2i", 0.1378, 0.7065, 0.4818], ["P", "2i", 0.213, 0.565, 0.7296], ["O", "2i", 0.0763, 0.3625, 0.6294], ["O", "2i", 0.0879, 0.0663, 0.7683], ["O", "2i", 0.1227, 0.6707, 0.6323], ["O", "2i", 0.1916, 0.9067, 0.5411], ["O", "2i", 0.1962, 0.6451, 0.8888], ["O", "2i", 0.2455, 0.5988, 0.4031], ["O", "2i", 0.2543, 0.9817, 0.0829], ["O", "2i", 0.3333, 0.8769, 0.2694], ["O", "2i", 0.3602, 0.2741, 0.8624], ["O", "2i", 0.3941, 0.5501, 0.7166], ["N", "2i", 0.2908, 0.4942, 0.1115], ["N", "2i", 0.3799, 0.1947, 0.5113]], "relaxed_in": "r²SCAN+rVV10", "starting_structure": "a measured one from the Crystallography Open Database"}, "values": {"sites": {"C1": {"Vzz_1e21_V_per_m2": 3.19, "asymmetry": 0.21}, "C2": {"Vzz_1e21_V_per_m2": 3.67, "asymmetry": 0.71}, "C3": {"Vzz_1e21_V_per_m2": 3.75, "asymmetry": 0.74}, "C4": {"Vzz_1e21_V_per_m2": 3.54, "asymmetry": 0.4}, "H1": {"Vzz_1e21_V_per_m2": 2.74, "asymmetry": 0.09, "isotope": "2H", "quadrupole_coupling_size_MHz": 0.189, "highest_NQR_line_MHz": 0.146}, "H2": {"Vzz_1e21_V_per_m2": 2.14, "asymmetry": 0.17, "isotope": "2H", "quadrupole_coupling_size_MHz": 0.148, "highest_NQR_line_MHz": 0.117}, "H3": {"Vzz_1e21_V_per_m2": 2.73, "asymmetry": 0.08, "isotope": "2H", "quadrupole_coupling_size_MHz": 0.188, "highest_NQR_line_MHz": 0.145}, "H4": {"Vzz_1e21_V_per_m2": 2.67, "asymmetry": 0.11, "isotope": "2H", "quadrupole_coupling_size_MHz": 0.185, "highest_NQR_line_MHz": 0.144}, "H5": {"Vzz_1e21_V_per_m2": 2.43, "asymmetry": 0.14, "isotope": "2H", "quadrupole_coupling_size_MHz": 0.168, "highest_NQR_line_MHz": 0.132}, "H6": {"Vzz_1e21_V_per_m2": 2.56, "asymmetry": 0.06, "isotope": "2H", "quadrupole_coupling_size_MHz": 0.177, "highest_NQR_line_MHz": 0.135}, "H7": {"Vzz_1e21_V_per_m2": 2.46, "asymmetry": 0.04, "isotope": "2H", "quadrupole_coupling_size_MHz": 0.17, "highest_NQR_line_MHz": 0.129}, "H8": {"Vzz_1e21_V_per_m2": 2.81, "asymmetry": 0.02, "isotope": "2H", "quadrupole_coupling_size_MHz": 0.194, "highest_NQR_line_MHz": 0.147}, "H9": {"Vzz_1e21_V_per_m2": 2.58, "asymmetry": 0.05, "isotope": "2H", "quadrupole_coupling_size_MHz": 0.178, "highest_NQR_line_MHz": 0.136}, "H10": {"Vzz_1e21_V_per_m2": 2.52, "asymmetry": 0.07, "isotope": "2H", "quadrupole_coupling_size_MHz": 0.174, "highest_NQR_line_MHz": 0.134}, "H11": {"Vzz_1e21_V_per_m2": 2.49, "asymmetry": 0.07, "isotope": "2H", "quadrupole_coupling_size_MHz": 0.172, "highest_NQR_line_MHz": 0.132}, "H12": {"Vzz_1e21_V_per_m2": 3.05, "asymmetry": 0.06, "isotope": "2H", "quadrupole_coupling_size_MHz": 0.211, "highest_NQR_line_MHz": 0.161}, "P1": {"Vzz_1e21_V_per_m2": -7.96, "asymmetry": 0.53}, "P2": {"Vzz_1e21_V_per_m2": -7.84, "asymmetry": 0.69}, "O1": {"Vzz_1e21_V_per_m2": 12.9, "asymmetry": 0.45, "isotope": "17O", "quadrupole_coupling_size_MHz": 8.0, "highest_NQR_line_MHz": 2.32}, "O2": {"Vzz_1e21_V_per_m2": 12.1, "asymmetry": 0.25, "isotope": "17O", "quadrupole_coupling_size_MHz": 7.47, "highest_NQR_line_MHz": 2.22}, "O3": {"Vzz_1e21_V_per_m2": 13.5, "asymmetry": 0.29, "isotope": "17O", "quadrupole_coupling_size_MHz": 8.33, "highest_NQR_line_MHz": 2.46}, "O4": {"Vzz_1e21_V_per_m2": 8.41, "asymmetry": 0.2, "isotope": "17O", "quadrupole_coupling_size_MHz": 5.21, "highest_NQR_line_MHz": 1.55}, "O5": {"Vzz_1e21_V_per_m2": 8.37, "asymmetry": 0.27, "isotope": "17O", "quadrupole_coupling_size_MHz": 5.18, "highest_NQR_line_MHz": 1.53}, "O6": {"Vzz_1e21_V_per_m2": 7.63, "asymmetry": 0.1, "isotope": "17O", "quadrupole_coupling_size_MHz": 4.72, "highest_NQR_line_MHz": 1.41}, "O7": {"Vzz_1e21_V_per_m2": 12.6, "asymmetry": 0.24, "isotope": "17O", "quadrupole_coupling_size_MHz": 7.81, "highest_NQR_line_MHz": 2.32}, "O8": {"Vzz_1e21_V_per_m2": -14.4, "asymmetry": 0.11, "isotope": "17O", "quadrupole_coupling_size_MHz": 8.92, "highest_NQR_line_MHz": 2.67}, "O9": {"Vzz_1e21_V_per_m2": -14.6, "asymmetry": 0.05, "isotope": "17O", "quadrupole_coupling_size_MHz": 9.07, "highest_NQR_line_MHz": 2.72}, "O10": {"Vzz_1e21_V_per_m2": 7.9, "asymmetry": 0.13, "isotope": "17O", "quadrupole_coupling_size_MHz": 4.89, "highest_NQR_line_MHz": 1.46}, "N1": {"Vzz_1e21_V_per_m2": 2.94, "asymmetry": 0.17, "Vzz_axis": "towards a neighbouring C", "isotope": "14N", "quadrupole_coupling_size_MHz": 1.45, "highest_NQR_line_MHz": 1.15}, "N2": {"Vzz_1e21_V_per_m2": 2.7, "asymmetry": 0.32, "Vzz_axis": "towards a neighbouring C", "isotope": "14N", "quadrupole_coupling_size_MHz": 1.34, "highest_NQR_line_MHz": 1.11}}}, "ground_state": {"method": "r²SCAN+rVV10", "program": "dft", "energy_above_hull_meV_per_atom": 91, "magnetic_order": "none"}, "notes_on_the_results": {"notes": ["By Löwdin's projections, N1's p orbital along the axis of Vzz holds 1.25 electrons, and the two across it 1.42 each on average; N2's p orbital along the axis of Vzz holds 1.26 electrons, and the two across it 1.41 each on average. These counts move charge from anions to cations, so they compare only between sites with like neighbours, and to about 0.03 electron. In our tests an imbalance of under 0.2 electron followed the gradient poorly."]}, "run_times": {"this_property": ["r²SCAN+rVV10 single point with electric field gradients (60 atoms, 80 k-points): 39 s on 16 vCPUs (Intel Xeon).", "r²SCAN+rVV10 single point (60 atoms, 80 k-points): 62 s on 16 vCPUs (Intel Xeon).", "Together these used 27 vCPU-minutes."]}}